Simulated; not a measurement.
{"series": "Core levels after adsorption of PH3 on bare Al₂O₃", "what_changes": "its form and face", "about": "These values are gathered from the members' own records, and the series may have further members that aren't given here. A pair of members is compared in the methods that have both. The methods disagree on it if two put it in opposite orders, each by more than any stated margin, and it's otherwise too close to tell if one is within that margin. Signs are counted likewise. A percentage is null where the mean size is within the margin. Agreement between methods doesn't show that they're right.", "quantities": [{"quantity": "P 2p3/2 binding energy from the clean face's vacuum level, in eV", "methods_and_checks": ["Plane-wave PAW DFT in VASP 6.6.1, as the difference of total energies with and without a core hole, corrected on a surface for the hole's periodic images. Each functional takes the same structure, which r²SCAN+rVV10 in our DFT code relaxed, mostly from a learned potential's proposal. Each element's binding energies are tied to one measured line, so the functionals' agreement on their size shows little, and it's their changes between members that test them. The runs have a frozen core, and on our test molecules r²SCAN's 2p shifts of Al, Si, P and S were on average 6 to 7% larger than all-electron PySCF's, by up to 0.6 eV, and some metals' were off by as large a share or more. A small shift whose initial- and final-state parts nearly cancel can be off by a larger one. A member with unlike atoms of an element gives the sort that its note names. Unless the quantity names an element, that atom can be of another element from one member to the next, as the one that binds comes first. Outside metals each face has its own zero, its vacuum level, so a change of binding energy between faces includes that of their potentials, and spectra wouldn't show it as it stands. Members can differ in their site and coverage, and their own records have the known errors."], "members": [{"member": "bare α-Al₂O₃(0001)", "note": "2p3/2 of P in PH3, bonded to 3 H, and to Al of the surface; its sort is unchecked against measurements", "r²SCAN": 137.76, "HSE06": 137.82, "PBEsol": 137.65}, {"member": "bare amorphous Al₂O₃", "note": "2p3/2 of P in PH3, bonded to 3 H, and to Al of the surface; its sort is unchecked against measurements", "r²SCAN": 137.97, "HSE06": 138.02, "PBEsol": 137.84}], "agreement": {"margin": 0.1, "all methods": {"on_each_member's_sign": {"agree": 2, "disagree": 0}, "on_each_pair's_order": {"agree": 1, "disagree": 0}}, "HSE06 against r²SCAN": {"on_each_member's_sign": {"agree": 2, "disagree": 0}, "on_each_pair's_order": {"agree": 1, "disagree": 0}, "mean_difference": 0.055, "mean_absolute_difference_as_percent_of_the_mean_size": 0.0, "mean_absolute_difference_in_changes_between_members_as_percent_of_their_mean_size": 4.8}, "PBEsol against r²SCAN": {"on_each_member's_sign": {"agree": 2, "disagree": 0}, "on_each_pair's_order": {"agree": 1, "disagree": 0}, "mean_difference": -0.12, "mean_absolute_difference_as_percent_of_the_mean_size": 0.1, "mean_absolute_difference_in_changes_between_members_as_percent_of_their_mean_size": 9.5}}}, {"quantity": "shift from free PH3's P bonded to 3 H, in eV", "methods_and_checks": ["Plane-wave PAW DFT in VASP 6.6.1, as the difference of total energies with and without a core hole, corrected on a surface for the hole's periodic images. Each functional takes the same structure, which r²SCAN+rVV10 in our DFT code relaxed, mostly from a learned potential's proposal. Each element's binding energies are tied to one measured line, so the functionals' agreement on their size shows little, and it's their changes between members that test them. The runs have a frozen core, and on our test molecules r²SCAN's 2p shifts of Al, Si, P and S were on average 6 to 7% larger than all-electron PySCF's, by up to 0.6 eV, and some metals' were off by as large a share or more. A small shift whose initial- and final-state parts nearly cancel can be off by a larger one. A member with unlike atoms of an element gives the sort that its note names. Unless the quantity names an element, that atom can be of another element from one member to the next, as the one that binds comes first. Outside metals each face has its own zero, its vacuum level, so a change of binding energy between faces includes that of their potentials, and spectra wouldn't show it as it stands. Members can differ in their site and coverage, and their own records have the known errors."], "members": [{"member": "bare α-Al₂O₃(0001)", "note": "2p3/2 of P in PH3, bonded to 3 H, and to Al of the surface; counted from free PH3's P bonded to 3 H; its sort is unchecked against measurements", "r²SCAN": 0.72, "HSE06": 0.78, "PBEsol": 0.61}, {"member": "bare amorphous Al₂O₃", "note": "2p3/2 of P in PH3, bonded to 3 H, and to Al of the surface; counted from free PH3's P bonded to 3 H; its sort is unchecked against measurements", "r²SCAN": 0.93, "HSE06": 0.98, "PBEsol": 0.8}], "agreement": {"margin": 0.1, "all methods": {"on_each_member's_sign": {"agree": 2, "disagree": 0}, "on_each_pair's_order": {"agree": 1, "disagree": 0}}, "HSE06 against r²SCAN": {"on_each_member's_sign": {"agree": 2, "disagree": 0}, "on_each_pair's_order": {"agree": 1, "disagree": 0}, "mean_difference": 0.055, "mean_absolute_difference_as_percent_of_the_mean_size": 6.7, "mean_absolute_difference_in_changes_between_members_as_percent_of_their_mean_size": 4.8}, "PBEsol against r²SCAN": {"on_each_member's_sign": {"agree": 2, "disagree": 0}, "on_each_pair's_order": {"agree": 1, "disagree": 0}, "mean_difference": -0.12, "mean_absolute_difference_as_percent_of_the_mean_size": 14.5, "mean_absolute_difference_in_changes_between_members_as_percent_of_their_mean_size": 9.5}}}, {"quantity": "shift from the substrate's own line, of a surface atom that the species has changed, in eV", "methods_and_checks": ["Plane-wave PAW DFT in VASP 6.6.1, as the difference of total energies with and without a core hole, corrected on a surface for the hole's periodic images. Each functional takes the same structure, which r²SCAN+rVV10 in our DFT code relaxed, mostly from a learned potential's proposal. Each element's binding energies are tied to one measured line, so the functionals' agreement on their size shows little, and it's their changes between members that test them. The runs have a frozen core, and on our test molecules r²SCAN's 2p shifts of Al, Si, P and S were on average 6 to 7% larger than all-electron PySCF's, by up to 0.6 eV, and some metals' were off by as large a share or more. A small shift whose initial- and final-state parts nearly cancel can be off by a larger one. A member with unlike atoms of an element gives the sort that its note names. Unless the quantity names an element, that atom can be of another element from one member to the next, as the one that binds comes first. Outside metals each face has its own zero, its vacuum level, so a change of binding energy between faces includes that of their potentials, and spectra wouldn't show it as it stands. Members can differ in their site and coverage, and their own records have the known errors."], "members": [{"member": "bare α-Al₂O₃(0001)", "note": "2p3/2 of surface Al bonded to 3 O, and to P of the species; its sort is unchecked against measurements", "r²SCAN": -0.24, "HSE06": -0.18, "PBEsol": -0.11}, {"member": "bare amorphous Al₂O₃", "note": "2p3/2 of surface Al bonded to 4 O, and to P of the species; its sort is unchecked against measurements", "r²SCAN": 0.21, "HSE06": 0.22, "PBEsol": 0.22}], "agreement": {"margin": 0.1, "all methods": {"on_each_member's_sign": {"agree": 2, "disagree": 0}, "on_each_pair's_order": {"agree": 1, "disagree": 0}}, "HSE06 against r²SCAN": {"on_each_member's_sign": {"agree": 2, "disagree": 0}, "on_each_pair's_order": {"agree": 1, "disagree": 0}, "mean_difference": 0.035, "mean_absolute_difference_as_percent_of_the_mean_size": 15.6, "mean_absolute_difference_in_changes_between_members_as_percent_of_their_mean_size": 11.1}, "PBEsol against r²SCAN": {"on_each_member's_sign": {"agree": 2, "disagree": 0}, "on_each_pair's_order": {"agree": 1, "disagree": 0}, "mean_difference": 0.07, "mean_absolute_difference_as_percent_of_the_mean_size": 31.1, "mean_absolute_difference_in_changes_between_members_as_percent_of_their_mean_size": 26.7}}}]}